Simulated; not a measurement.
{"formula": "Ba2PdPtIn4", "space_group": "Amm2", "property": "phonon-limited electrical resistivity", "method": {"name": "Harmonic phonons and their coupling to the electrons by linear response in r²SCAN, without spin–orbit coupling, and then the Boltzmann equation, whose result our own script scales to the converged plasma energy", "program": "dft", "known_error": "In our tests it gave 0.35 to 1.6 times the measured resistivities of 37 compounds, and typically 0.85 times."}, "notes": ["Pd and Pt are ordered here on sites with like surroundings, over which a real sample may mix them at random. The resistivity is the ordered model's. Scattering by disorder is left out, and can far outweigh the phonons', so the disordered alloy's may be many times higher.", "The mesh of phonons stands for a supercell 12 Å wide. The electrons' smearing of 0.4 eV, with which the phonons were calculated, can hide a weak charge-density wave. For the sums over the Fermi surface, the phonons and their coupling were interpolated onto a much denser mesh.", "The resistivity that is given without an axis is the inverse of the conductivity's mean over directions, the mean free path is a mean too, and the plasma energy a root mean square.", "The mean free path isn't scaled to the converged plasma energy, and its convergence with the mesh for the Fermi surface wasn't checked. With an eighth of the points on the mesh for the Fermi surface, the resistivity comes out within 1%, and the wire's differs by under 1%. The full mesh's density of states is within 3% of the converged one. The phonons' own mesh wasn't refined. At q = (0, 0, 1), q = (0, 0.5, 0.5), q = (0.5, 0, 0) and q = (0.5, 0.5, 0.5) in the reciprocal axes of the cell that is given, where a distortion would double the primitive cell, the phonons are merely interpolated, so an instability there could be missed.", "Spin–orbit coupling is left out, which may matter with Pt.", "In our tests on 20 superconductors, λ in r²SCAN was typically 1.5 times the value inferred from experiment."], "structure": {"cell": {"a": 8.077, "b": 4.546, "c": 11.853}, "sites": [["Ba", "2a", 0, 0, 0], ["Ba", "2b", 0.5, 0, 0.0973], ["Pd", "2a", 0, 0, 0.2722], ["Pt", "2b", 0.5, 0, 0.8229], ["In", "4c", 0.1933, 0, 0.7152], ["In", "4c", 0.3075, 0, 0.3804]], "relaxed_in": "r²SCAN", "starting_structure": "a calculated one from the Open Quantum Materials Database"}, "values": {"resistivity_300K_microohm_cm": 31, "resistivity_by_axis_300K_microohm_cm": {"a": 27, "b": 30, "c": 36}, "resistivity_rise_300K_percent_per_K": 0.34, "resistivity_77K_microohm_cm": 6.6, "resistivity_of_8nm_wire_along_best_of_three_axes_300K_microohm_cm": 51, "current_weighted_mean_free_path_300K_nm": 7.9, "drude_lifetime_300K_fs": 11, "electronic_thermal_conductivity_by_wiedemann_franz_300K_W_per_m_K": 24, "plasma_energy_eV": 3.7, "plasma_energy_by_axis_eV": {"a": 3.9, "b": 3.8, "c": 3.5}, "root_mean_square_fermi_speed_1e6_m_per_s": 0.6, "states_of_both_spins_at_fermi_level_per_eV_per_atom": 0.4, "electron_phonon_coupling_lambda": 0.36, "transport_electron_phonon_coupling": 0.36, "phonon_energy_below_which_half_of_the_transport_coupling_lies_meV": 8.9, "phonon_energy_below_which_half_of_the_resistivity_at_77K_lies_meV": 8.4}, "ground_state": {"method": "r²SCAN", "program": "dft", "energy_above_hull_meV_per_atom": 3, "magnetic_order": "none"}, "notes_on_the_results": {"notes": ["In μΩ cm, the resistivity is 1207 times the transport coupling, λ_tr, over the square of the plasma energy in eV, times 0.99 for how fully 300 K excites the phonons, and times 1.00 for the rest: the current favours the states that scatter least, and the bands change within kT of the Fermi level. The rise with temperature and the value at 77 K are by Ziman's formula, which at 77 K lay 10 to 80% above the full Boltzmann equation in our tests.", "The wire is a square one along a, the best of three directions at right angles, whose walls scatter every electron diffusely. Wires in other directions may differ: in our two tests on cubic metals, they gave up to 7% more in NiAl, and about twice as much in ReO₃."]}, "run_times": {"this_property": ["r²SCAN single point, 2 runs (8 atoms): 12 s (48 k-points) and 52 s (480 k-points) on 4 vCPUs (Intel Xeon).", "r²SCAN relaxation, 2 runs (8 atoms, 5 steps): 13 s (192 k-points) and 37 s (480 k-points) on 16 vCPUs (Intel Xeon).", "r²SCAN DFPT electron–phonon coupling with its ground state, Boltzmann resistivity and Eliashberg equations (8 atoms, 162 k-points, 6-point q-mesh, 3,072-point fine k- and q-mesh): 54 min on 60 vCPUs (Intel Xeon).", "Together these used 54 vCPU-hours."]}}